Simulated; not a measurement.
{"formula": "ScCr6Ge6", "space_group": "Amm2", "property": "vacancy", "of": {"defect": "Sc vacancy", "charge": 0}, "method": {"name": "r²SCAN supercell, relaxed in a fixed cell", "program": "dft", "known_error": "In 25 pure metals the vacancy's energy was 0.3 eV from the measured one on average and up to 1.1 eV off; no alloy or metallic compound was checked, and of magnetic compounds only two oxides, whose O vacancies were 0.3 and 0.9 eV too high."}, "notes": ["It is in an antiferromagnetic supercell of 52 atoms that repeats every 9.7 Å.", "In the compound the chemical potential of Sc is at most its element's, and wherever it is lower, the vacancy costs less by as much.", "The remaining notes are on the crystal's structure and ground state.", "r²SCAN can give a metal moments that are too large, or that the real one lacks, and can choose the wrong order.", "r²SCAN's large moments on Cr made several metals' volumes over 5% too large in our tests."], "caution": "The crystal's structure or ground state is in some doubt; see the notes after the results.", "structure": {"cell": {"a": 8.241, "b": 9.246, "c": 5.19}, "sites": [["Sc", "2a", 0, 0, 0], ["Cr", "4c", 0.2519, 0, 0.4785], ["Cr", "8f", 0.2491, 0.2433, 0.2612], ["Ge", "4c", 0.3419, 0, 0.9791], ["Ge", "4d", 0, 0.1608, 0.5095], ["Ge", "4e", 0.5, 0.1647, 0.5141]], "relaxed_in": "r²SCAN", "starting_structure": "a calculated one from the Materials Project"}, "values": {"formation_energy_with_its_atom_put_in_its_element_eV": 2.96, "the_same_with_no_atom_moved_eV": 3.16, "element_as": "hcp Sc (space group P6_3/mmc, ferromagnetic in r²SCAN, unlike the real metal; the moments lower that metal by about 40 meV per Sc atom)", "change_of_net_moment_muB": 0.4}, "ground_state": {"method": "r²SCAN", "program": "dft", "energy_above_hull_meV_per_atom": 0, "magnetic_order": "antiferromagnetic"}, "notes_on_the_results": {"notes": ["Relaxing moves the nearest atoms: 8 Ge by 0.01 to 0.20 Å inwards; 10 Cr by 0.02 Å outwards on average.", "A learned potential (PET-OMat) gave DFT its first guess, and found no other low minimum by pushing the atoms around this vacancy.", "The remaining notes are on the crystal's structure and ground state.", "The crystal's relaxation began in space group P6/mmm with 13 atoms in the primitive cell, and didn't keep that symmetry.", "A non-collinear magnetic order, of which none was calculated, is likely to be lower."]}, "run_times": {"this_property": ["The learned potential PET-OMat, relaxations of a supercell with a vacancy (51 atoms, 1 defect position): 30 s on 16 vCPUs (AMD EPYC).", "r²SCAN relaxation in a fixed cell, 2 runs (3×3×3 k-mesh, spin-polarised, 6 steps): 2.0 min (51 atoms) and 3.1 min (52 atoms) on 16 vCPUs (Intel Xeon).", "r²SCAN single point, 4 runs (spin-polarised): from 15 s (26 atoms, 54 k-points) to 2.0 min (51 atoms, 6×6×6 k-mesh) on 16 vCPUs, summing to 4.9 min.", "Together these used 2.8 vCPU-hours.", "Its runs, timed or not, include those on the perfect crystal, but not any shared ones behind its element's energy."]}}